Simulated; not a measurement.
{"formula": "MnV3Sb2(PO4)6", "space_group": "P1", "property": "Bader charges", "method": {"name": "r²SCAN+U (U = 1.7 eV on Mn and 1 eV on V), with Bader's analysis of the density", "program": "our DFT code", "known_error": "In our tests on over 100 crystals, our DFT code's and VASP's mean charges of an element differed by 0.01 e in the median, and by about 0.3 e at most, in perchlorates, where our DFT code's match a calculation with all the electrons."}, "notes": ["Sites are numbered by element in the order of the structure's list, and are given only where an element's atoms differ by 0.05 e or more.", "A Bader charge is not an oxidation state: in a salt it's usually smaller, and in an alloy it also counts how the atoms share the space.", "Our own script averages the atoms' charges, and gives any maximum of the density on a bond between two like atoms of a non-metal or metalloid to those atoms.", "The values leave out spin–orbit coupling.", "The remaining notes are on the crystal's structure and ground state.", "In our tests on oxides, the gap in r²SCAN with a U missed measured ones by 0.5 eV on average, and was about as often too wide as too narrow.", "r²SCAN+U can choose the wrong magnetic order, or give one to a crystal that really has none.", "With a U, an order of the d orbitals can distort a crystal far more than it really does."], "caution": "The crystal's structure or ground state is in some doubt; see the notes after the results.", "structure": {"cell": {"a": 8.521, "b": 8.526, "c": 8.989, "alpha": 90.22, "beta": 118.18, "gamma": 119.86}, "sites": [["Mn", "1a", 0, 0, 0], ["V", "1a", 0.3851, 0.1956, 0.5792], ["V", "1a", 0.3881, 0.6962, 0.0834], ["V", "1a", 0.993, 0.4982, 0.4897], ["Sb", "1a", 0.7212, 0.8593, 0.5813], ["Sb", "1a", 0.7321, 0.3674, 0.0944], ["P", "1a", 0.1733, 0.7951, 0.2659], ["P", "1a", 0.1836, 0.8846, 0.7711], ["P", "1a", 0.4688, 0.5899, 0.7691], ["P", "1a", 0.4737, 0.3834, 0.2668], ["P", "1a", 0.8833, 0.2991, 0.7653], ["P", "1a", 0.8886, 0.0948, 0.2712], ["O", "1a", 0.0412, 0.592, 0.2923], ["O", "1a", 0.0668, 0.7227, 0.6002], ["O", "1a", 0.0766, 0.4596, 0.932], ["O", "1a", 0.0987, 0.1544, 0.441], ["O", "1a", 0.2554, 0.5363, 0.5974], ["O", "1a", 0.2809, 0.9494, 0.4314], ["O", "1a", 0.3129, 0.855, 0.939], ["O", "1a", 0.3142, 0.2115, 0.1024], ["O", "1a", 0.3174, 0.0734, 0.7539], ["O", "1a", 0.3446, 0.7956, 0.2519], ["O", "1a", 0.4583, 0.5531, 0.2447], ["O", "1a", 0.4754, 0.6307, 0.9356], ["O", "1a", 0.491, 0.3499, 0.4367], ["O", "1a", 0.5053, 0.4364, 0.7544], ["O", "1a", 0.6447, 0.7795, 0.7654], ["O", "1a", 0.6735, 0.2413, 0.7442], ["O", "1a", 0.7021, 0.4526, 0.2903], ["O", "1a", 0.7048, 0.9121, 0.2582], ["O", "1a", 0.8443, 0.2557, 0.2921], ["O", "1a", 0.8757, 0.3437, 0.5948], ["O", "1a", 0.891, 0.1013, 0.1042], ["O", "1a", 0.8962, 0.1205, 0.7614], ["O", "1a", 0.9872, 0.8673, 0.7659], ["O", "1a", 0.9956, 0.7833, 0.0969]], "relaxed_in": "r²SCAN+U (U = 1.7 eV on Mn and 1 eV on V)", "starting_structure": "a calculated one from the Materials Project"}, "values": {"mean_charges_e": {"Mn": 1.61, "V": 2.17, "Sb": 2.1, "P": 3.89, "O": -1.48}, "charges_of_unlike_sites_e": {"V1": 2.12, "V2": 2.12, "V3": 2.26, "O1": -1.44, "O2": -1.38, "O3": -1.52, "O4": -1.51, "O5": -1.39, "O6": -1.52, "O7": -1.51, "O8": -1.55, "O9": -1.51, "O10": -1.5, "O11": -1.5, "O12": -1.51, "O13": -1.53, "O14": -1.51, "O15": -1.47, "O16": -1.5, "O17": -1.43, "O18": -1.51, "O19": -1.43, "O20": -1.37, "O21": -1.55, "O22": -1.47, "O23": -1.47, "O24": -1.55}, "mean_basin_volumes_Å3": {"Mn": 10.2, "V": 7.6, "Sb": 20.7, "P": 2.9, "O": 15.8}}, "ground_state": {"method": "r²SCAN+U", "program": "our DFT code", "energy_above_hull_meV_per_atom": 63, "magnetic_order": "ferromagnetic"}, "notes_on_the_results": {"notes": ["The remaining notes are on the crystal's structure and ground state.", "The crystal's relaxation began in space group R3 with 36 atoms in the primitive cell, and didn't keep that symmetry."]}, "run_times": {"this_property": ["Our DFT code, r²SCAN+U single point with Bader charges (36 atoms, 96 k-points, spin-polarised): 7.8 min on 16 vCPUs (AMD EPYC)."]}}